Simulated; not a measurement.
{"formula": "KPbYBr6", "space_group": "P-31c", "property": "Bader charges", "method": {"name": "r²SCAN+rVV10, with Bader's analysis of the density", "program": "our DFT code", "known_error": "In our tests on over 100 crystals, our DFT code's and VASP's mean charges of an element differed by 0.01 e in the median, and by about 0.3 e at most, in perchlorates, where our DFT code's match a calculation with all the electrons."}, "notes": ["A Bader charge is not an oxidation state: in a salt it's usually smaller, and in an alloy it also counts how the atoms share the space.", "Our own script averages the atoms' charges, and gives any maximum of the density on a bond between two like atoms of a non-metal or metalloid to those atoms.", "The values leave out spin–orbit coupling.", "The remaining notes are on the crystal's structure and ground state.", "The gap of a halide in r²SCAN+rVV10 is typically 25 to 35% too narrow, by our tests.", "With spin–orbit coupling a gap in r²SCAN+rVV10 is usually too narrow, so it needn't be nearer the real one than the gap without."], "structure": {"cell": {"a": 7.538, "c": 13.392}, "sites": [["K", "2b", 0, 0, 0], ["Pb", "2c", "1/3", "2/3", 0.25], ["Y", "2d", "2/3", "1/3", 0.25], ["Br", "12i", 0.0224, 0.3745, 0.6285]], "relaxed_in": "r²SCAN+rVV10", "starting_structure": "a calculated one from the Alexandria database"}, "values": {"mean_charges_e": {"K": 0.86, "Pb": 1.22, "Y": 2.1, "Br": -0.7}, "mean_basin_volumes_Å3": {"K": 22.3, "Pb": 25.3, "Y": 14.8, "Br": 43.1}}, "ground_state": {"method": "r²SCAN+rVV10", "program": "our DFT code", "energy_above_hull_meV_per_atom": 25, "magnetic_order": "none"}, "notes_on_the_results": {"notes": ["The basins leave out 3% of the cell, where the density is under 0.001 electrons per bohr³."]}, "run_times": {"this_property": ["Our DFT code, r²SCAN+rVV10 single point with Bader charges (18 atoms, 75 k-points): 12 s on 16 vCPUs (AMD EPYC)."]}}